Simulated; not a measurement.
{"formula": "Ba3MoN4", "space_group": "Pbca", "property": "orbital make-up of the electronic states", "method": {"name": "r²SCAN, with Löwdin's projections of the states", "program": "our DFT code", "known_error": "In our tests on 61 crystals, our DFT code and VASP agreed within 0.05 eV on a centre and 1 point on a share nine times in ten, but another choice of orbitals often changes a share by 10 to 60% of itself, and typically moves a centre by 0.1 eV, or by 0.3 for an early metal's d and 0.7 for a metal's p."}, "notes": ["Our DFT code projects the states on free atoms' orbitals, made orthogonal by Löwdin's method, and our own script averages over energy, so counts and shares are approximate.", "A shell's centre is the mean energy of the middle 80% of its filled states, over all its element's atoms, and its marks are the means around their 10% and 90% points. Its count includes its share of the bonds, so a formally empty shell has one too.", "What a shell has below the lowest energy that is counted, as in the 2s bands of N, O and F, is left out, so its count can be short.", "Energies are from the valence-band top, and states are counted down to −12 eV, or −17 for Ba 5p. A shell may have gaps between its marks, so its centre is a mean and needn't be a level. Weight in a distant band can pull a mark far out, and the centre too.", "The shares of the highest filled and the lowest empty state are means over any states that are degenerate with them. Those within 0.3 eV can differ, since a flatter band nearby can outweigh that state.", "The rest of the states lies in shells that aren't named, such as most elements' outer s, or in no orbital, as between the atoms. Most metals' empty p shells aren't projected on, so their neighbours' counts and shares take in part of that weight.", "The empty d shell of Ba is projected on for the shares, and not for the counts.", "The d shell of Ba is wide enough to take in part of the neighbours' states, so its weight in the filled states can be too high.", "These states are calculated without spin–orbit coupling, which would split Ba 5p.", "The remaining notes are on the crystal's structure and ground state.", "The gap in r²SCAN is typically 20 to 30% too narrow, by our tests."], "values": {"filled_shells": {"Ba 5p": {"electrons_per_atom": 5.9, "centre_eV": -11.86, "lower_mark_eV": -13.4, "upper_mark_eV": -10.7}, "Mo 4d": {"electrons_per_atom": 4.2, "centre_eV": -2.83, "lower_mark_eV": -6.4, "upper_mark_eV": -2.5}, "N 2p": {"electrons_per_atom": 4.4, "centre_eV": -1.39, "lower_mark_eV": -3.0, "upper_mark_eV": -0.2}}, "shares_within_0.3_eV_of_the_valence_band_top_percent": {"N 2p": 85, "Ba 5d": 10, "the rest": 5}, "shares_within_0.3_eV_of_the_conduction_band_bottom_percent": {"Ba 5d": 62, "Mo 4d": 17, "N 2p": 9, "the rest": 12}, "shares_of_the_highest_filled_state_percent": {"N 2p": 83, "Ba 5d": 11, "the rest": 5}, "shares_of_the_lowest_empty_state_percent": {"Ba 5d": 66, "Mo 4d": 17, "N 2p": 7, "the rest": 10}}, "structure": {"cell": {"a": 10.399, "b": 12.175, "c": 10.877}, "sites": [["Ba", "8c", 0.0313, 0.1054, 0.1256], ["Ba", "8c", 0.1252, 0.643, 0.0287], ["Ba", "8c", 0.1997, 0.1192, 0.7213], ["Mo", "8c", 0.198, 0.114, 0.4041], ["N", "8c", 0.0728, 0.0162, 0.3477], ["N", "8c", 0.1209, 0.2186, 0.5036], ["N", "8c", 0.1895, 0.5366, 0.5059], ["N", "8c", 0.2113, 0.6774, 0.273]], "relaxed_in": "r²SCAN", "starting_structure": "a calculated one from the Materials Project"}, "ground_state": {"method": "r²SCAN", "program": "our DFT code", "energy_above_hull_meV_per_atom": 0, "magnetic_order": "none"}, "notes_on_the_results": {"notes": ["The highest energy at which Ba 5p holds most of the states is −10.55 eV, and the next band begins 7.25 eV above that."]}, "run_times": {"this_property": ["Our DFT code, r²SCAN single point with density of states, 2 runs (64 atoms, 3×3×3 k-mesh, 150-point k-mesh for the density of states): 5.7 to 6.1 min each on 16 vCPUs (AMD EPYC).", "Of these, the runs added for the analysis of the shells (methods run: r²SCAN) used 98 vCPU-minutes.", "Of these, the runs added for the analysis of the band edges (methods run: r²SCAN) used 91 vCPU-minutes.", "A calculation may also rest on runs that weren't added for it."]}}